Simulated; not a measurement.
{"formula": "Ca2Ni3AgAs4", "space_group": "P-4m2", "property": "electric field gradients and quadrupole couplings", "method": {"name": "r²SCAN", "program": "our DFT code", "known_error": "In our tests on 74 crystals, 83 quadrupole couplings of various elements lay typically 10% from the measured ones, and within 25% four times in five, though small ones can be far off."}, "notes": ["The gradients are for atoms at rest. Vzz is the tensor's principal value of largest size. A coupling is the size of eQVzz/h, for the isotope's tabulated quadrupole moment Q (Stone, IAEA, INDC(NDS)-0833, 2021). A site's number counts its element's sites in the structure's order."], "caution": "Some of these results are doubtful; see the notes after them.", "structure": {"cell": {"a": 4.198, "c": 9.812}, "sites": [["Ca", "2g", 0, 0.5, 0.2579], ["Ni", "1a", 0, 0, 0], ["Ni", "2g", 0, 0.5, 0.6133], ["Ag", "1b", 0.5, 0.5, 0], ["As", "1c", 0.5, 0.5, 0.5], ["As", "1d", 0, 0, 0.5], ["As", "2g", 0, 0.5, 0.8499]], "relaxed_in": "r²SCAN", "starting_structure": "a calculated one from the Alexandria database"}, "values": {"sites": {"Ca": {"Vzz_1e21_V_per_m2": 0.56, "asymmetry": 0.49, "isotope": "43Ca", "quadrupole_coupling_size_MHz": 0.551, "highest_NQR_line_MHz": 0.115}, "Ni1": {"Vzz_1e21_V_per_m2": 0.89, "asymmetry": 0.0, "isotope": "61Ni", "quadrupole_coupling_size_MHz": 3.49, "highest_NQR_line_MHz": 1.74}, "Ni2": {"Vzz_1e21_V_per_m2": -1.38, "asymmetry": 0.47, "isotope": "61Ni", "quadrupole_coupling_size_MHz": 5.42, "highest_NQR_line_MHz": 2.81}, "Ag": {"Vzz_1e21_V_per_m2": 0.23, "asymmetry": 0.0}, "As1": {"Vzz_1e21_V_per_m2": -11.6, "asymmetry": 0.0, "Vzz_axis": "along c", "isotope": "75As", "quadrupole_coupling_size_MHz": 87.1, "highest_NQR_line_MHz": 43.6}, "As2": {"Vzz_1e21_V_per_m2": -11.8, "asymmetry": 0.0, "Vzz_axis": "along c", "isotope": "75As", "quadrupole_coupling_size_MHz": 89.0, "highest_NQR_line_MHz": 44.5}, "As3": {"Vzz_1e21_V_per_m2": -1.2, "asymmetry": 0.77, "Vzz_axis": "along c (towards a neighbouring Ni)", "isotope": "75As", "quadrupole_coupling_size_MHz": 9.03, "highest_NQR_line_MHz": 4.94}}}, "ground_state": {"method": "r²SCAN", "program": "our DFT code", "energy_above_hull_meV_per_atom": 55, "magnetic_order": "none"}, "notes_on_the_results": {"notes": ["By Löwdin's projections, As1's p orbital along the axis of Vzz holds 1.39 electrons, and the two across it 1.15 each on average; As2's p orbital along the axis of Vzz holds 1.39 electrons, and the two across it 1.15 each on average; As3's p orbital along the axis of Vzz holds 1.34 electrons, and the two across it 1.37 each on average. These counts move charge from anions to cations, so they compare only between sites with like neighbours, and to about 0.03 electron. In our tests such counts followed large changes of a gradient, but not always those of about 10%.", "The gradient at Ni1 and Ni2 is less sure than the known error says. In our repeats of gradients over 0.3 × 10²¹ V/m² that passed our other checks, our DFT code's and VASP's sizes differed by over a quarter at 17 of 48 sites of Ni and 12 of 44 of Ir, against 4% of all others.", "At Ca, Ni1, Ni2 and Ag, a coarser mesh of k-points may change the gradient by up to a quarter, or by 0.04 × 10²¹ V/m² where it is small."]}, "run_times": {"this_property": ["Our DFT code, r²SCAN single point with electric field gradients, 2 runs (10 atoms): 22 s (1,152 k-points) and 36 s (2,352 k-points) on 16 vCPUs (AMD EPYC).", "Our DFT code, r²SCAN single point (10 atoms, 576 k-points): 66 s on 4 vCPUs (AMD EPYC).", "Together these used 20 vCPU-minutes."]}}